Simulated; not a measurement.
{"formula": "C6H14CuN4O12", "space_group": "P-1", "property": "magnetic ground state among collinear orders", "method": {"name": "r²SCAN+rVV10", "program": "dft", "known_error": "On insulators without a U in our tests, it told rightly whether a magnet has a net moment or is an antiferromagnet in 124 of 135, missed measured ordered moments by 0.4 μB on average, and gave an order to 9 of 22 that really have none. Its competing phases and elements may have used any of our builds. Put on one zero, their energies agreed within 0.13 meV per atom in nine of ten, but about one magnetic run in fifty ended in another state."}, "notes": ["The moments are spins alone, and a site's is that within a sphere whose radius is about 0.4 of its atom's shortest bond.", "A label such as O3 counts that element's sites, in the structure's order.", "r²SCAN binds monovalent Cu in oxides too weakly against divalent Cu and the metal, by about 0.1 eV for each Cu atom in our test against measurement. So it makes Cu₂O unstable against CuO and Cu, though the real one is stable.", "Without a U, the gap in r²SCAN+rVV10 of a compound with moments on an open d shell can be several times too narrow."], "caution": "Some of these results are doubtful; see the notes after them.", "structure": {"cell": {"a": 5.203, "b": 6.568, "c": 10.096, "alpha": 74.99, "beta": 84.83, "gamma": 72.31}, "sites": [["Cu", "1a", 0, 0, 0], ["C", "2i", 0.0505, 0.6822, 0.254], ["C", "2i", 0.238, 0.167, 0.7306], ["C", "2i", 0.3805, 0.8541, 0.4329], ["O", "2i", 0.1148, 0.1904, 0.0879], ["O", "2i", 0.149, 0.5241, 0.3498], ["O", "2i", 0.1671, 0.735, 0.1397], ["O", "2i", 0.2132, 0.9981, 0.3533], ["O", "2i", 0.3027, 0.4455, 0.8886], ["O", "2i", 0.3373, 0.004, 0.8216], ["N", "2i", 0.3272, 0.7682, 0.5633], ["N", "2i", 0.3544, 0.237, 0.6089], ["H", "2i", 0.1377, 0.8283, 0.5999], ["H", "2i", 0.2123, 0.2823, 0.0194], ["H", "2i", 0.223, 0.115, 0.1709], ["H", "2i", 0.2097, 0.5982, 0.8888], ["H", "2i", 0.2335, 0.3682, 0.5418], ["H", "2i", 0.4775, 0.66, 0.6258], ["H", "2i", 0.4978, 0.4197, 0.878]], "relaxed_in": "r²SCAN+rVV10", "starting_structure": "a measured one from the Crystallography Open Database"}, "values": {"magnetic_order": "ferromagnetic", "kind_of_order_is_decided_in_this_method": false, "net_moment_μB_per_formula_unit": 1.0, "magnetisation_T": 0.037, "site_moments_μB": {"Cu": 0.72, "O3": 0.05}, "list_of_orders": [{"order": "spins opposed in none of the Cu–Cu pairs at 5.20 Å, all at 6.57 Å and none at 10.10 Å", "energy_meV_per_magnetic_atom": -0.1}, {"order": "spins opposed in all of the Cu–Cu pairs at 5.20 Å, none at 6.57 Å and all at 10.10 Å", "energy_meV_per_magnetic_atom": 0.0}, {"order": "spins opposed in none of the Cu–Cu pairs at 5.20 Å, all at 6.57 Å and all at 10.10 Å", "energy_meV_per_magnetic_atom": 0.0}, {"order": "spins opposed in all of the Cu–Cu pairs at 5.20 Å, none at 6.57 Å and none at 10.10 Å", "energy_meV_per_magnetic_atom": 0.0}, {"order": "parallel spins", "energy_meV_per_magnetic_atom": 0}]}, "ground_state": {"method": "r²SCAN+rVV10", "program": "dft", "energy_above_hull_meV_per_atom": 70}, "notes_on_the_results": {"notes": ["By their coarse meshes of k-points, the list's energies can be several meV off.", "The lowest orders that were compared lie within 1 meV per magnetic atom of each other, so in this method the crystal would order only below about 10 K, if at all, unless other pairs of spins couple more strongly.", "Its volume ends 5% smaller than in the measured structure from which it began. The calculation leaves out thermal and zero-point expansion.", "The magnetic order is undecided, since the lowest states are too close to rank with confidence. One of them has opposed spins and no net moment, and the values are for another.", "No state is clearly lower than this one, of those found from nine collinear starts. The list's distances and energies, per Cu, are from rougher runs with fewer k-points, on the structure relaxed from parallel spins. With the full k-points, and relaxed only where that promised a gain, the best other state lies 0.1 meV per Cu lower. That is so slight that parallel spins are shown by convention. The list leaves out further states, from 0.0 up."]}}